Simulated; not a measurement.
{"material": "monolayer PtSe₂ on TaC(100)", "family": "contacts to monolayer semiconductors", "design": {"channel": "PtSe2", "contact": "TaC", "face": null}, "system": "monolayer PtSe₂ on TaC(100)", "channel": "PtSe₂", "contact": "TaC", "contact_structure": "rock salt", "contact_face": "(100)", "method": "One unstrained sheet on a slab of the contact, relaxed in r²SCAN+rVV10 by our DFT code, with 0.1 eV of Gaussian smearing, from a structure that the learned potential PET-MAD had chosen and relaxed. The Fermi level and the electrostatic potential are from r²SCAN+rVV10 single points in our DFT code. The work of separation is from r²SCAN+rVV10 single points on the whole and its two parts, in our DFT code. The free sheet's HSE06 band edges, from our DFT code, with corrections for spin–orbit coupling and the k-mesh from r²SCAN+rVV10 in VASP 6.6.1 (our patched build), are placed by the electrostatic potential at the sheet's innermost atoms. The values are the cells' weighted mean. The sheet can shift the work function even of this contact's underside, so that is taken from a single point on each bare slab, with the contact's atoms left in place, in r²SCAN+rVV10 in our DFT code. The change in the vacuum level is counted from that bare underside too, so it includes any change that the sheet makes by moving the contact's top atoms.", "check_against_measurements": {"summary": "Against published spectra of 18 monolayers on clean conductors (such as those of Bruix et al.), hole barriers were 0.20 eV off (root mean square, and 0.64 at worst), and the change from one channel to another 0.13 eV off, while three monolayer transistors' electron barriers (Xing et al. and Liu et al.) were 0.16 to 0.63 eV under the calculated ones. The change from one contact to another is much less sure: in those spectra it was 0.23 eV off, no better than predicting no change (0.20), and in devices, mostly of thicker flakes that were calculated as one sheet, it was 0.34 eV off against 0.42, a gain that rests on one laboratory's series, with only 5 of 14 large calculated changes measured at half their size or more. One more measured contact gave no result, as its relaxation didn't settle. A later comparison, with one spectrum each of MoSSe, WSSe, PtTe₂, phosphorene, arsenene and PbI₂ (such as that of Sakano et al.), was worse: their hole barriers were 0.38 eV off (0.73 for phosphorene), and a change of channel 0.41 eV, against 0.73 for predicting none. Beyond those, only the dichalcogenides of Mo and W, PtSe₂, InSe and GaSe were compared. The other properties, the metallic compounds and most of the other contacts weren't.", "properties": {"electron barrier": {"bar": "missed, with an error of 0.23 eV in a change of contact in spectra, against 0.20 for predicting no change, though it met the bar in devices and, over all the spectra, for a change of channel", "least_change_taken_as_resolved": "0.45 eV"}, "hole barrier": {"bar": "missed, with an error of 0.23 eV in a change of contact in spectra, against 0.20 for predicting no change, though it met the bar in devices and, over all the spectra, for a change of channel", "least_change_taken_as_resolved": "0.45 eV"}}, "failed": {"a barrier's change between two contacts, against spectra": "an error in a change of 0.23 eV, against a bar of 0.40 and 0.20 for predicting no change, though it beat that against devices"}}, "limits": "This is an ideal, clean and static contact to an undoped sheet, unlike a metal that is evaporated straight onto one. The free sheet's edges are moved rigidly, which leaves out the contact's screening of the gap and the mixing of their states. Barriers read from transistors can be far lower. Only pure Fe, Co and Ni have spin, and no charge density wave is looked for, though a contact's free top layer can relax into one. A thin slab's work function and the change in its vacuum level swing with its thickness, and the sheet can settle differently on each slab. Here the two slabs' changes are 0.13 eV apart (3.7% of the work function).", "caution": "Some of these results are doubtful; see the notes after them.", "definitions": "The electron barrier is the sheet's conduction edge less the Fermi level, and the hole barrier the Fermi level less its valence edge. The spacing is between the two facing planes of atoms. The work of separation parts the two without letting either relax.", "free_sheet": {"structure": "1T", "lattice_A": [3.684, 3.684], "ionisation_energy_eV": 5.874, "electron_affinity_eV": 4.133}, "values": {"electron_barrier_eV": 0.585, "hole_barrier_eV": 1.156, "work_function_of_slab_underside_eV": 3.568, "vacuum_level_change_on_adding_sheet_eV": 1.092, "rigid_work_of_separation_J_per_m2": 1.168, "spacing_between_outer_planes_A": 2.729}, "cells": [{"contact_thickness": "4 planes", "contact_strains": [0.0131, -0.0251], "area_A2": 58.78, "weight": 0.5, "values": {"electron_barrier_eV": 0.605, "hole_barrier_eV": 1.136, "work_function_of_slab_underside_eV": 3.518, "vacuum_level_change_on_adding_sheet_eV": 1.159, "rigid_work_of_separation_J_per_m2": 1.155, "spacing_between_outer_planes_A": 2.745}, "largest_force_eV_per_A": 0.02, "structure_from_learned_potential": {"cell_A": [[0.0, 6.382, 0.0], [-9.211, -3.191, 0.0], [0.0, 0.0, 26.176]], "symbols": ["Pt", "Se", "Se", "Pt", "Se", "Se", "Pt", "Se", "Se", "Pt", "Se", "Se", "Pt", "Se", "Se", "Ta", "Ta", "Ta", "Ta", "Ta", "Ta", "C", "C", "C", "C", "C", "C", "Ta", "Ta", "Ta", "Ta", "Ta", "Ta", "C", "C", "C", "C", "C", "C", "Ta", "Ta", "Ta", "Ta", "Ta", "Ta", "C", "C", "C", "C", "C", "C", "Ta", "Ta", "Ta", "Ta", "Ta", "Ta", "C", "C", "C", "C", "C", "C"], "positions_A": [[-8.578, -1.077, 17.811], [-8.587, 1.043, 19.175], [-6.69, -0.002, 16.496], [-4.901, -1.07, 17.82], [-4.873, 1.083, 19.129], [-3.058, -0.033, 16.472], [-6.74, 2.115, 17.811], [-6.732, 4.232, 19.176], [-4.99, 3.224, 16.475], [-1.207, -1.072, 17.818], [-1.234, 1.08, 19.128], [0.576, -0.001, 16.497], [-3.053, 2.117, 17.726], [-3.054, 4.201, 19.138], [-1.116, 3.221, 16.471], [0.037, 0.003, 13.725], [-3.068, -0.002, 13.729], [-6.175, 0.002, 13.726], [-0.04, 3.193, 13.7], [-3.072, 3.188, 13.65], [-6.102, 3.194, 13.696], [-7.676, -1.594, 13.847], [-1.538, 1.589, 13.835], [-4.604, 1.589, 13.835], [-7.675, 1.597, 13.847], [-1.538, 4.793, 13.828], [-4.602, 4.793, 13.826], [-7.676, 1.595, 11.506], [-1.535, 4.786, 11.506], [-4.606, 4.786, 11.506], [-7.676, -1.595, 11.506], [-1.535, 1.595, 11.506], [-4.606, 1.595, 11.506], [-6.141, 3.191, 11.595], [0.0, 0.0, 11.595], [-3.07, 0.0, 11.595], [-6.141, 0.0, 11.595], [0.0, 3.191, 11.595], [-3.07, 3.191, 11.595], [-6.141, 0.0, 9.388], [0.0, 3.191, 9.388], [-3.07, 3.191, 9.388], [-6.141, 3.191, 9.388], [0.0, 0.0, 9.388], [-3.07, 0.0, 9.388], [-4.606, 1.595, 9.27], [-7.676, 1.595, 9.27], [-1.535, 4.786, 9.27], [-4.606, -1.595, 9.27], [-7.676, -1.595, 9.27], [-1.535, 1.595, 9.27], [-4.606, -1.595, 7.219], [-7.676, -1.595, 7.219], [-1.535, 1.595, 7.219], [-4.606, 1.595, 7.219], [-7.676, 1.595, 7.219], [-1.535, 4.786, 7.219], [-3.07, 0.0, 7.0], [-6.141, 0.0, 7.0], [0.0, 3.191, 7.0], [-3.07, 3.191, 7.0], [-6.141, 3.191, 7.0], [0.0, 0.0, 7.0]]}, "structure_after_dft": {"cell_A": [[0.0, 6.382, 0.0], [-9.211, -3.191, 0.0], [0.0, 0.0, 26.176]], "symbols": ["Pt", "Se", "Se", "Pt", "Se", "Se", "Pt", "Se", "Se", "Pt", "Se", "Se", "Pt", "Se", "Se", "Ta", "Ta", "Ta", "Ta", "Ta", "Ta", "C", "C", "C", "C", "C", "C", "Ta", "Ta", "Ta", "Ta", "Ta", "Ta", "C", "C", "C", "C", "C", "C", "Ta", "Ta", "Ta", "Ta", "Ta", "Ta", "C", "C", "C", "C", "C", "C", "Ta", "Ta", "Ta", "Ta", "Ta", "Ta", "C", "C", "C", "C", "C", "C"], "positions_A": [[-8.586, -1.138, 17.826], [-8.576, 0.989, 19.171], [-6.688, -0.062, 16.499], [-4.901, -1.134, 17.827], [-4.88, 1.001, 19.158], [-3.055, -0.091, 16.496], [-6.732, 2.052, 17.824], [-6.743, 4.177, 19.171], [-4.972, 3.167, 16.465], [-1.207, -1.134, 17.826], [-1.223, 0.999, 19.158], [0.58, -0.06, 16.496], [-3.054, 2.042, 17.777], [-3.054, 4.144, 19.145], [-1.132, 3.163, 16.468], [0.019, -0.001, 13.719], [-3.07, -0.012, 13.721], [-6.159, -0.0, 13.719], [-0.024, 3.197, 13.694], [-3.071, 3.19, 13.653], [-6.117, 3.196, 13.692], [-7.679, -1.592, 13.781], [-1.54, 1.589, 13.78], [-4.601, 1.588, 13.781], [-7.673, 1.598, 13.782], [-1.537, 4.796, 13.776], [-4.603, 4.796, 13.775], [-7.676, 1.595, 11.502], [-1.535, 4.786, 11.502], [-4.606, 4.786, 11.502], [-7.676, -1.595, 11.502], [-1.535, 1.595, 11.502], [-4.606, 1.595, 11.502], [-6.141, 3.191, 11.6], [0.0, 0.0, 11.6], [-3.07, 0.0, 11.6], [-6.141, 0.0, 11.6], [0.0, 3.191, 11.6], [-3.07, 3.191, 11.6], [-6.141, 0.0, 9.398], [0.0, 3.191, 9.398], [-3.07, 3.191, 9.398], [-6.141, 3.191, 9.398], [0.0, 0.0, 9.398], [-3.07, 0.0, 9.398], [-4.606, 1.595, 9.268], [-7.676, 1.595, 9.268], [-1.535, 4.786, 9.268], [-4.606, -1.595, 9.268], [-7.676, -1.595, 9.268], [-1.535, 1.595, 9.268], [-4.606, -1.595, 7.223], [-7.676, -1.595, 7.223], [-1.535, 1.595, 7.223], [-4.606, 1.595, 7.223], [-7.676, 1.595, 7.223], [-1.535, 4.786, 7.223], [-3.07, 0.0, 7.034], [-6.141, 0.0, 7.034], [0.0, 3.191, 7.034], [-3.07, 3.191, 7.034], [-6.141, 3.191, 7.034], [0.0, 0.0, 7.034]]}}, {"contact_thickness": "5 planes", "contact_strains": [0.0131, -0.0251], "area_A2": 58.78, "weight": 0.5, "values": {"electron_barrier_eV": 0.564, "hole_barrier_eV": 1.177, "work_function_of_slab_underside_eV": 3.617, "vacuum_level_change_on_adding_sheet_eV": 1.025, "rigid_work_of_separation_J_per_m2": 1.181, "spacing_between_outer_planes_A": 2.712}, "largest_force_eV_per_A": 0.031, "structure_from_learned_potential": {"cell_A": [[0.0, 6.382, 0.0], [-9.211, -3.191, 0.0], [0.0, 0.0, 28.411]], "symbols": ["Pt", "Se", "Se", "Pt", "Se", "Se", "Pt", "Se", "Se", "Pt", "Se", "Se", "Pt", "Se", "Se", "Ta", "Ta", "Ta", "Ta", "Ta", "Ta", "C", "C", "C", "C", "C", "C", "Ta", "Ta", "Ta", "Ta", "Ta", "Ta", "C", "C", "C", "C", "C", "C", "Ta", "Ta", "Ta", "Ta", "Ta", "Ta", "C", "C", "C", "C", "C", "C", "Ta", "Ta", "Ta", "Ta", "Ta", "Ta", "C", "C", "C", "C", "C", "C", "Ta", "Ta", "Ta", "Ta", "Ta", "Ta", "C", "C", "C", "C", "C", "C"], "positions_A": [[-15.957, 2.112, 20.046], [-15.95, 4.23, 21.411], [-14.207, 3.222, 18.712], [-12.27, 2.116, 19.964], [-12.272, 4.201, 21.376], [-10.336, 3.22, 18.709], [-14.119, 5.31, 20.055], [-14.092, 7.462, 21.366], [-12.275, 6.349, 18.708], [-8.585, 2.112, 20.046], [-8.594, 4.232, 21.41], [-6.695, 3.187, 18.731], [-10.424, 5.309, 20.054], [-10.451, 7.46, 21.365], [-8.642, 6.378, 18.732], [-0.041, 0.002, 15.936], [-3.071, -0.004, 15.883], [-6.101, 0.002, 15.933], [0.038, 3.194, 15.965], [-3.069, 3.188, 15.971], [-6.177, 3.193, 15.966], [-7.676, -1.594, 16.086], [-1.539, 1.602, 16.066], [-4.602, 1.602, 16.065], [-7.676, 1.596, 16.086], [-1.537, 4.779, 16.075], [-4.604, 4.78, 16.074], [-7.676, 1.595, 13.761], [-1.535, 4.786, 13.761], [-4.606, 4.786, 13.761], [-7.676, -1.595, 13.761], [-1.535, 1.595, 13.761], [-4.606, 1.595, 13.761], [-6.141, 3.191, 13.811], [0.0, 0.0, 13.811], [-3.07, 0.0, 13.811], [-6.141, 0.0, 13.811], [0.0, 3.191, 13.811], [-3.07, 3.191, 13.811], [-6.141, 0.0, 11.553], [0.0, 3.191, 11.553], [-3.07, 3.191, 11.553], [-6.141, 3.191, 11.553], [0.0, 0.0, 11.553], [-3.07, 0.0, 11.553], [-4.606, 1.595, 11.556], [-7.676, 1.595, 11.556], [-1.535, 4.786, 11.556], [-4.606, -1.595, 11.556], [-7.676, -1.595, 11.556], [-1.535, 1.595, 11.556], [-4.606, -1.595, 9.375], [-7.676, -1.595, 9.375], [-1.535, 1.595, 9.375], [-4.606, 1.595, 9.375], [-7.676, 1.595, 9.375], [-1.535, 4.786, 9.375], [-3.07, 0.0, 9.29], [-6.141, 0.0, 9.29], [0.0, 3.191, 9.29], [-3.07, 3.191, 9.29], [-6.141, 3.191, 9.29], [0.0, 0.0, 9.29], [-3.07, 3.191, 7.224], [-6.141, 3.191, 7.224], [0.0, 0.0, 7.224], [-3.07, 0.0, 7.224], [-6.141, 0.0, 7.224], [0.0, 3.191, 7.224], [-1.535, 4.786, 7.0], [-4.606, -1.595, 7.0], [-7.676, -1.595, 7.0], [-1.535, 1.595, 7.0], [-4.606, 1.595, 7.0], [-7.676, 1.595, 7.0]]}, "structure_after_dft": {"cell_A": [[0.0, 6.382, 0.0], [-9.211, -3.191, 0.0], [0.0, 0.0, 28.411]], "symbols": ["Pt", "Se", "Se", "Pt", "Se", "Se", "Pt", "Se", "Se", "Pt", "Se", "Se", "Pt", "Se", "Se", "Ta", "Ta", "Ta", "Ta", "Ta", "Ta", "C", "C", "C", "C", "C", "C", "Ta", "Ta", "Ta", "Ta", "Ta", "Ta", "C", "C", "C", "C", "C", "C", "Ta", "Ta", "Ta", "Ta", "Ta", "Ta", "C", "C", "C", "C", "C", "C", "Ta", "Ta", "Ta", "Ta", "Ta", "Ta", "C", "C", "C", "C", "C", "C", "Ta", "Ta", "Ta", "Ta", "Ta", "Ta", "C", "C", "C", "C", "C", "C"], "positions_A": [[-15.961, 2.068, 20.055], [-15.952, 4.185, 21.41], [-14.207, 3.185, 18.69], [-12.276, 2.061, 19.99], [-12.274, 4.145, 21.376], [-10.334, 3.183, 18.692], [-14.12, 5.261, 20.063], [-14.111, 7.416, 21.375], [-12.273, 6.303, 18.733], [-8.586, 2.068, 20.058], [-8.597, 4.188, 21.41], [-6.692, 3.144, 18.737], [-10.427, 5.261, 20.062], [-10.441, 7.414, 21.374], [-8.642, 6.336, 18.736], [-0.037, 0.003, 15.954], [-3.071, -0.002, 15.904], [-6.103, 0.002, 15.953], [0.029, 3.19, 15.982], [-3.07, 3.184, 15.982], [-6.168, 3.191, 15.982], [-7.672, -1.591, 16.054], [-1.538, 1.605, 16.048], [-4.602, 1.606, 16.046], [-7.678, 1.6, 16.052], [-1.538, 4.781, 16.055], [-4.601, 4.781, 16.056], [-7.676, 1.595, 13.807], [-1.535, 4.786, 13.807], [-4.606, 4.786, 13.807], [-7.676, -1.595, 13.807], [-1.535, 1.595, 13.807], [-4.606, 1.595, 13.807], [-6.141, 3.191, 13.798], [0.0, 0.0, 13.798], [-3.07, 0.0, 13.798], [-6.141, 0.0, 13.798], [0.0, 3.191, 13.798], [-3.07, 3.191, 13.798], [-6.141, 0.0, 11.557], [0.0, 3.191, 11.557], [-3.07, 3.191, 11.557], [-6.141, 3.191, 11.557], [0.0, 0.0, 11.557], [-3.07, 0.0, 11.557], [-4.606, 1.595, 11.574], [-7.676, 1.595, 11.574], [-1.535, 4.786, 11.574], [-4.606, -1.595, 11.574], [-7.676, -1.595, 11.574], [-1.535, 1.595, 11.574], [-4.606, -1.595, 9.359], [-7.676, -1.595, 9.359], [-1.535, 1.595, 9.359], [-4.606, 1.595, 9.359], [-7.676, 1.595, 9.359], [-1.535, 4.786, 9.359], [-3.07, 0.0, 9.328], [-6.141, 0.0, 9.328], [0.0, 3.191, 9.328], [-3.07, 3.191, 9.328], [-6.141, 3.191, 9.328], [0.0, 0.0, 9.328], [-3.07, 3.191, 7.236], [-6.141, 3.191, 7.236], [0.0, 0.0, 7.236], [-3.07, 0.0, 7.236], [-6.141, 0.0, 7.236], [0.0, 3.191, 7.236], [-1.535, 4.786, 7.038], [-4.606, -1.595, 7.038], [-7.676, -1.595, 7.038], [-1.535, 1.595, 7.038], [-4.606, 1.595, 7.038], [-7.676, 1.595, 7.038]]}}], "notes_on_the_results": {"notes": ["the sheet is chemically bound, by over 1 J/m², so mixed states may lie in its gap, and the barriers only say where the free sheet's edges would lie"]}, "run_times": ["starting structure from the learned potential PET-MAD, 2 runs (63 to 75 atoms): 45 to 46 s each on 16 vCPUs (AMD EPYC).", "r²SCAN+rVV10 relaxation in our DFT code, 2 runs (63 to 75 atoms): 204 to 419 s each on 16 vCPUs (AMD EPYC, Intel Xeon).", "r²SCAN+rVV10 single point in our DFT code (63 atoms): 154 s on 16 vCPUs (Intel Xeon).", "r²SCAN+rVV10 single points on the whole and its two parts in our DFT code, 2 runs (63 to 75 atoms): 134 to 147 s each on 16 vCPUs (Intel Xeon).", "r²SCAN+rVV10 single point in our DFT code (75 atoms): 83 s on 60 vCPUs (AMD EPYC).", "single point in r²SCAN+rVV10, in our DFT code (48 atoms): 249 s on 8 vCPUs (Intel Xeon).", "single point in r²SCAN+rVV10, in our DFT code (60 atoms): 215 s on 16 vCPUs (Intel Xeon)."]}